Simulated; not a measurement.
{"formula": "MnTiTaO6", "space_group": "P4_2nm", "property": "band gap", "method": {"name": "HSE06, without phonons or spin–orbit coupling, but for the values that name the coupling", "program": "dft", "known_error": "In our tests on 44 magnetic insulators of 3d metals, HSE06 missed the measured gap, mostly an edge of absorption, by 0.7 eV on average, and was usually too wide."}, "notes": ["Whether the gap is direct is judged in the zone of the magnetic cell, which is twice as large as the crystal's primitive cell and folds its bands.", "Excitations within a partly filled d shell can absorb light far below this gap.", "That is with the moments along c, and is only an estimate, since a magnet's band edges may be other states in the two methods.", "The remaining notes are on the crystal's structure and ground state.", "r²SCAN+U can choose the wrong magnetic order, or give one to a crystal that really has none."], "structure": {"cell": {"a": 4.7, "c": 8.914}, "sites": [["Mn", "2a", 0, 0, 0], ["Ti", "2a", 0, 0, 0.3334], ["Ta", "2a", 0, 0, 0.6651], ["O", "4c", 0.1872, 0.1872, 0.4961], ["O", "4c", 0.1947, 0.1947, 0.1652], ["O", "4c", 0.1962, 0.1962, 0.8322]], "relaxed_in": "r²SCAN+U (U = 1.7 eV on Mn and 1.4 eV on Ti)", "starting_structure": "a calculated one from the Alexandria database"}, "values": {"band_gap_eV": 2.65, "gap_type": "direct", "least_direct_gap_eV": 2.65, "band_gap_with_spin_orbit_eV": 2.64, "sizes_of_the_largest_moments_within_atomic_spheres_μB": {"Mn": 3.37}}, "ground_state": {"method": "r²SCAN+U", "program": "dft", "energy_above_hull_meV_per_atom": 15, "band_gap_eV": 1.22, "band_gap_with_spin_orbit_eV": 1.22, "magnetic_order": "antiferromagnetic"}, "notes_on_the_results": {"notes": ["The gap with spin–orbit coupling is HSE06's, less the 0.01 eV that the coupling takes from the gap in r²SCAN+U on this structure."]}, "run_times": {"this_property": ["HSE06 single point with band energies (36 atoms, 45 k-points, bands at 10 k-points, spin-polarised): 3.0 min on 32 vCPUs (AMD EPYC)."]}}